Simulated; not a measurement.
{"formula": "KNaS", "space_group": "Pnma", "property": "point defect", "of": {"defect": "Mg on Na's site"}, "method": {"name": "r²SCAN supercell at one k-point, searched from several starting structures in PBEsol, corrected for its size, and set against HSE06's band edges", "program": "VASP 6.6.1, with our DFT code for the band edges and the permittivity, and pydefect 0.10.1 for the correction"}, "notes": ["Charges from +1 to −1 were calculated, in a supercell of 48 atoms whose images lie 11.4 Å apart. There, at one mean-value k-point, away from Γ, VASP relaxed eleven defect structures with PBEsol, and then, with r²SCAN, the best at each charge that the defect held. A relaxation stops, often at its first step in the second functional, once it is predicted to gain under 4 meV more in the first or 8 meV in the second, and that gain is counted. One that runs out of steps may have up to 50 meV left. The size correction (after Kumagai and Oba) uses a static permittivity of 7.4 to 8.1 by axis.", "Aligned by the mean electrostatic potential, HSE06's valence-band top lies 0.43 eV below r²SCAN's, and its conduction-band bottom 0.04 eV below r²SCAN's, whose gap is 3.23 eV with the supercell's settings. Unless it is said below, a deep level stays put while those edges move, so its depth changes by that edge's shift.", "The remaining notes are on the crystal's structure and ground state.", "The gap in r²SCAN is typically 20 to 30% too narrow, by our tests."], "caution": "Some of these results are doubtful; see the notes after them.", "values": {"host_band_gap_eV": 3.62, "stable_charges": [1, 0], "transition_levels": [{"charges": "+1/0", "above_valence_band_eV": 3.54, "below_conduction_band_eV": 0.07, "kind": "shallow donor"}], "formation_energy_with_fermi_level_at_valence_band_top_eV": {"+1": -2.33, "0": 1.21}, "formation_energy_with_fermi_level_in_mid_gap_eV": -0.53, "growth_for_these_energies": {"favours_the_defect": "most", "chemical_potentials_from_elements_at_0_K_eV": {"Mg": 0.0, "Na": -0.09}, "in_equilibrium_with": ["elemental Mg", "solid K₂MgS₂ (structure by analogy)"]}}, "structure": {"cell": {"a": 7.783, "b": 4.632, "c": 8.297}, "sites": [["K", "4c", 0.0121, 0.25, 0.1845], ["Na", "4c", 0.146, 0.25, 0.5757], ["S", "4c", 0.282, 0.25, 0.8953]], "relaxed_in": "r²SCAN", "starting_structure": "a calculated one from the Materials Project"}, "ground_state": {"method": "r²SCAN", "program": "our DFT code", "energy_above_hull_meV_per_atom": 0, "magnetic_order": "none"}, "notes_on_the_results": {"notes": ["The level (+1/0) is shallow: no deeper state of its electron was found by a search that began in PBEsol, and a hydrogen-like model with a calculated band mass of 0.32 free-electron masses binds it by roughly 0.073 eV.", "At a charge of +1, it has 4 S at 2.54 to 2.57 Å and 3 K at 3.36 to 3.49 Å, where Na had 4 S at 2.81 to 2.86 Å and 3 K at 3.29 to 3.41 Å.", "At a charge of −1 the extra electrons spread widely from each of the search's usual starting structures that settled in PBEsol, whose conduction band lies too low. So four distorted starting structures were relaxed again at a k-point where that band lies 0.77 eV higher. The lowest structure that kept those electrons localised was relaxed in r²SCAN at the usual k-point, and kept them there too.", "With the Fermi level at the valence-band top, the formation energy is 5.90 eV at a charge of −1. By these runs that charge is never stable, and in a larger cell the defect may not keep it.", "With the Fermi level less than 2.33 eV above the valence-band top its energy is below zero, so it would form until it had pushed the Fermi level back.", "Only the nearest neighbours are listed, so longer bonds may be left out. HSE06 often makes so wide a gap too narrow, by a few tenths of an eV or, in the widest, by over 2 eV, so levels may lie further from one edge or both than is given, and one just inside the true gap may be missed. The edges' error also passes into the formation energies of charged states, and of those with a shallow or localised carrier."], "on_the_method": {"known_error": "Twenty donors' levels were 0.15 eV from measured ones on average, but the seven deeper than 0.1 eV were 0.4 off and the worst 1.4; formation energies were 0.5 eV off for Schottky and Frenkel pairs, nearly all in halides, and a like calculation of neutral oxygen vacancies was 0.8 eV off."}}, "run_times": {"this_property": ["Our DFT code, r²SCAN single point (12 atoms, 45 k-points): 6 s on 4 vCPUs (Intel Xeon Platinum 8488C).", "Our DFT code, HSE06 single point (12 atoms, 16 k-points): 25 s on 16 vCPUs (Intel Xeon).", "Our DFT code, r²SCAN single point with band energies (12 atoms, 72 k-points, bands at 4 k-points): 12 s on 4 vCPUs (Intel Xeon).", "Our DFT code, r²SCAN DFPT Γ-point phonons, permittivity and Born charges with their ground state (12 atoms, 45 k-points, further k-points of its own for the field's response): 42 s on 4 vCPUs (AMD EPYC 9R45).", "pydefect, finite-size charge corrections, 11 runs: 2 to 3 s each on 4 vCPUs, summing to 29 s.", "Its runs, timed or not, include those on the perfect crystal, and any on an element, but not those behind its hull of competing phases."]}}